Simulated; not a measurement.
{"fragment": "O2", "formula": "O2", "covered_by": "(MeCp)*, 3 in the cell, or 1.7 a nm²", "abbreviations": {"MeCp": "methylcyclopentadienyl, C6H7"}, "face": "Rh(211)", "about": "Part of a network of reactions for the thermal atomic layer deposition of Rh on itself. The slab was cut from the crystal at rev-vdW-DF2's lattice (a = 3.811 Å), and is 8.4 Å thick, with its lowest 50% of atoms held. It has (111) terraces three atoms wide, between (100) steps. In rev-vdW-DF2's tests of this slab with Cl, CO and an adatom, a finer k-mesh than the energies' moved an energy of adsorption by up to 0.02 eV (1.3%), a wider cell (where the site was the same) by 0.006 eV (0.4%), and more held layers by 0.03 eV (1.7%), where the percentages are of those energies' mean size. The clean slab has no moment in rev-vdW-DF2, but r²SCAN+rVV10 has a magnetic state that is 2 meV an atom lower, which isn't used.", "method": "Plane-wave PAW DFT in our DFT code. rev-vdW-DF2 made the structures and vibrations, from starts that learned potentials proposed, and r²SCAN+rVV10, optB88-vdW and RPBE are single points on those structures. optB88-vdW is close kin to rev-vdW-DF2, so their agreement shows little. RPBE has no dispersion, so it binds large fragments too weakly, to the slab and to each other. A star marks what is adsorbed. Energies are electronic, with no zero-point energy unless they say so. PET-MAD ran with D3 dispersion. The slab is Rh120, with its lowest 60 atoms held, in a cell of 1.78 nm² by 25 Å, with a dipole correction. Its k-mesh is 2×2 shifted for structures and 2×2 shifted for energies, which are extrapolated from a Gaussian smearing of 0.2 eV. Each energy had a search for lower electronic states. rev-vdW-DF2's also tested for a magnet, and the other methods have spin only where it found one. In a bond or a structure the slab's atoms are marked (s) and the layer's (l), and z is from the slab's highest atom under the layer alone. Atoms count as bonded within 1.22 times the sum of their covalent radii plus 0.1 Å, and hollows of different stacking aren't told apart. Wavenumbers are with the slab held still, so by the reduced mass the stretch of a bond to one of its atoms is too low, by up to about half where that atom is much the lighter. The layer is held still too, so the stretch of a heavy atom's bond to one of its light atoms can be several times too low. The layer's copies are spectators, and whatever the equation names is added to them. Every structure has that same count, which stay whole on the slab but are arranged anew, and its energy is taken against the layer alone, as its own search arranged it, which needn't be the lowest way. What is added can squeeze the spectators into the rest of a small cell, which can cost more than on a wide face at this coverage. Only a metal atom that is added, bare or in a complex, may bond to spectators, and not if one of its ligands is their like. Any other bond to one counts as another species, and so as another step. Whether such a layer would form, or last at a process's temperature, isn't tested here.", "the_layer_alone_in_rev-vdW-DF2": {"copies_by_their_bonds": {"C to 1 Rh (×5)": 3}}, "known_errors": ["Against 9 binding energies of H, O and small molecules on Ru, Rh and Ir, derived from measurements, the mean absolute error was 0.33 eV (29% of the mean size) in rev-vdW-DF2, 0.49 (43%) in r²SCAN+rVV10, 0.33 (29%) in optB88-vdW and 0.29 (25%) in RPBE. In rev-vdW-DF2, all of them were too strong. RPBE's error is mostly that of NH₃ and two alkanes, which it binds too weakly or not at all. In rev-vdW-DF2, 7 differences between them of over 0.2 eV (0.61 on average) were 25% off, and 100% had the right sign. So rev-vdW-DF2 missed our pass mark (0.2 eV and 25%, with differences under 50% off and 85% right in sign). Trends between faces are barely tested. No measured case had a halogen, a precursor or a large ligand, or was on Mo or a compound.", "That check is of clean faces. Among spectators only two values were checked, water's binding among O on Ru and CO's barrier to burning among O on Rh (with 0.44 of a layer, against the measured 0.5), and the mean absolute error was 0.18 eV (20% of the mean size) in rev-vdW-DF2, 0.33 (37%) in r²SCAN+rVV10, 0.18 (21%) in optB88-vdW and 0.27 (30%) in RPBE. These are too few for a pass.", "A lower arrangement may exist. A fragment that is no step's reactant has seldom had such a start.", "Of 161 random states and tops on covered faces, a search twice as long from another seed found one lower by over 0.1 eV for 29 (18%), by 1.12 eV at most, and only a higher one for 25. It found one for 1 of the 2 that had none.", "In 14 random cases with no spin in the narrower cells, VASP's r²SCAN+rVV10 gave the saddles' heights over their two ends within 0.008 eV of this program's on average (1.0% of their mean size), and 0.04 eV at worst."], "search": "The learned potential PET-MAD relaxed 56 starts, and then 32 changes to the lowest. The starts brought the free molecule down onto the layer or into a hole in it, or took its poses from the clean face, so a lower form may lie behind a barrier. Some were set aside, as it broke up (9 starts). Another learned potential relaxed the lowest again. DFT relaxed 4 of the proposed structures.", "reaction": "O2(g) → O2*", "its_energy_eV": {"covered": {"rev-vdW-DF2": -2.38, "r²SCAN+rVV10": -2.32, "optB88-vdW": -2.42, "RPBE": -1.73, "range": "0.69 eV, 31% of their mean size (0.10 eV without RPBE)", "signs": "agree"}}, "in_rev-vdW-DF2": {"bonded": "O to 1 Rh (×2)", "bonds_to_the_slab_Å": {"O1–Rh(s)": [1.93], "O2–Rh(s)": [1.94]}, "own_bonds_Å": {"O1–O2": 1.4}, "bader_charge_e": -0.73, "bader_charges_e": {"O1": -0.36, "O2": -0.37}, "work_function_eV": {"the_layer_alone": 4.04, "with_it": 4.24}, "wavenumbers_cm-1": "68 228 243 445 507 732", "to_the_nearest_spectators_Å": ["O2–H(l) 2.36", "O1–H(l) 2.76", "O2–H(l) 4.98"], "structure_Å": "O1 0.00 0.00 1.75; O2 0.26 -1.37 1.75; Rh(s) -0.67 0.51 0.01; Rh(s) -0.13 -2.11 0.00; H(l) 0.98 -3.34 2.84; H(l) 2.46 1.26 1.62; H(l) -4.38 -3.08 2.37"}, "notes": ["So that value says nothing of the layer's effect, and isn't given."], "doubts": ["Some of these results are doubtful; see the notes after them."], "notes_on_the_results": {"doubts": ["On PET-MAD 9 of 56 starts of O2* broke up, so it may split where it reaches the slab, as most of those starts put it in a ready hole in the layer. Its state is only the lowest that stayed whole."]}, "run_times": ["a search for a fragment's layers with the learned potential PET-MAD (250 atoms): 10,582 s on 16 vCPUs (AMD EPYC).", "anneals by molecular dynamics, and relaxations with a learned potential, and not DFT (159 atoms): 96 s on one shared H100.", "relaxations with a learned potential, and not DFT, 2 runs (159 to 161 atoms): 2 s each on one shared H100.", "rev-vdW-DF2 relaxation of a slab in our DFT code, 9 runs (159 to 161 atoms): 344 to 1,196 s each on 16 vCPUs (AMD EPYC, Intel Xeon).", "rev-vdW-DF2 single point on a slab in our DFT code, with a search for lower electronic states, 6 runs (159 to 161 atoms): 97 to 1,993 s each on 16 vCPUs (AMD EPYC, Intel Xeon).", "a search for a fragment's poses with the learned potential PET-MAD (122 atoms): 332 s on 16 vCPUs (Intel Xeon).", "a search for a fragment's poses among spectators with the learned potential PET-MAD (161 atoms): 431 s on 16 vCPUs (AMD EPYC).", "r²SCAN+rVV10 single point on a slab in our DFT code, with a search for lower electronic states, 3 runs (159 to 161 atoms): 500 to 1,191 s each on 16 vCPUs (Intel Xeon).", "optB88-vdW single point on a slab in our DFT code, with a search for lower electronic states, 3 runs (159 to 161 atoms): 123 to 412 s each on 16 vCPUs (AMD EPYC, Intel Xeon).", "RPBE single point on a slab in our DFT code, with a search for lower electronic states, 3 runs (159 to 161 atoms): 156 to 305 s each on 16 vCPUs (Intel Xeon).", "rev-vdW-DF2 force constants of an adsorbate by finite differences in our DFT code (161 atoms): 1,477 s on 16 vCPUs (Intel Xeon)."]}